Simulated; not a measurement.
{"formula": "Cd4Be3Si3O12S", "space_group": "P-43n", "property": "spin–orbit splittings at the band edges", "method": {"name": "r²SCAN with spin–orbit coupling", "program": "dft", "known_error": "In our tests on 11 semiconductors with no atom heavier than tellurium, r²SCAN's split-off energies were typically 5% under the measured ones (in Carrier and Wei, arXiv:cond-mat/0403409), while its gaps are usually too narrow, and its spin splittings have had only one test against measurement (Sakano et al., arXiv:1205.3005)."}, "notes": ["The bands, and so the gap, were made self-consistent with spin–orbit coupling, with no atom moved.", "The remaining notes are on the crystal's structure and ground state.", "The gap in r²SCAN is typically 20 to 30% too narrow, by our tests."], "structure": {"cell": {"a": 8.466}, "sites": [["Cd", "8e", 0.171, 0.171, 0.171], ["Be", "6c", 0.25, 0.5, 0], ["Si", "6d", 0.25, 0, 0.5], ["O", "24i", 0.0713, 0.356, 0.6441], ["S", "2a", 0, 0, 0]], "relaxed_in": "r²SCAN", "starting_structure": "a calculated one from the Materials Project"}, "values": {"r²SCAN_gap_without_the_coupling_eV": 3.57, "r²SCAN_gap_with_the_coupling_eV": 3.57, "valence_top_at": "M", "conduction_bottom_at": "Γ", "valence_spin_splitting_meV": 0, "conduction_spin_splitting_meV": 0, "conduction_spin_splitting_coefficient_α_eV_Å": "under 0.05"}, "ground_state": {"method": "r²SCAN", "program": "dft", "energy_above_hull_meV_per_atom": 0, "magnetic_order": "none"}, "notes_on_the_results": {"notes": ["Without the coupling, neither edge is a threefold level that lies clear of the other bands, so no split-off energy is given.", "Spins at the valence edge: the band's two branches lie within 1 meV of each other. At M the level is fourfold, or nearly, so no one linear coefficient describes it.", "Spins at the conduction edge: the band's two branches lie within 1 meV of each other. Near Γ they have no splitting that is linear in k, or one with a coefficient under 0.05 eV Å."]}, "run_times": {"this_property": ["r²SCAN+SOC single point with band energies (46 atoms, 3×3×3 k-mesh, with a search for the band edges over many further k-points): 2.4 min on 16 vCPUs (AMD EPYC)."]}}